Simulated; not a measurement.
{"formula": "ZrN", "space_group": "Fm-3m", "property": "the elastic constants, and the bulk, shear and Young's moduli", "method": {"name": "small strains, starting from the crystal as relaxed in r²SCAN", "program": "our DFT code", "run_in": "r²SCAN", "as_run": ["Our DFT code strained the relaxed crystal, in r²SCAN."], "in_general": "The cell is strained slightly along each independent direction, its atoms are relaxed, and the elastic constants are read from the stresses, in the ground state's own method and magnetic order. The moduli are Hill's means for a dense polycrystal at 0 K. They say how a perfect crystal gives at first, and nothing of when it yields or breaks. Our DFT code, VASP or ABINIT gives the forces and stresses, and our own scripts fit the constants to them. Outside our DFT code they also relax the atoms, and they correct VASP's stress for its cutoff."}, "notes": ["Our DFT code strained the relaxed crystal, in r²SCAN."], "values": {"bulk_modulus_in_GPa": 264, "shear_modulus_in_GPa": 157, "Young's_modulus_in_GPa": 392}, "structure": {"cell": {"a": 4.586}, "sites": [["Zr", "4a", 0, 0, 0], ["N", "4b", 0.5, 0.5, 0.5]], "relaxed_in": "r²SCAN", "starting_structure": "a measured one from the Crystallography Open Database"}, "notes_on_the_results": {"notes": ["Elastic constants in GPa (atoms relaxed under strains of about 2%): C₁₁ = 555, C₁₂ = 119, C₄₄ = 125.", "A polycrystal, by Hill's mean: bulk modulus 264 GPa, shear modulus 157 GPa, Young's modulus 392 GPa, Poisson's ratio 0.25."]}, "run_times": {"this_calculation": ["Our DFT code, r²SCAN relaxation in a fixed cell for the elastic constants, 2 runs (2 atoms, 25×25×25 k-mesh, 1 step): 9 to 10 s each on 16 vCPUs (Intel Xeon)."]}}